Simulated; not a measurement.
{"formula": "Cu4MnS4", "space_group": "I-42m", "property": "orbital make-up of the electronic states", "method": {"name": "r²SCAN, with Löwdin's projections of the states", "program": "our DFT code", "known_error": "In our tests on 61 crystals, our DFT code and VASP agreed within 0.05 eV on a centre and 1 point on a share nine times in ten, but another choice of orbitals often changes a share by 10 to 60% of itself, and typically moves a centre by 0.1 eV, or by 0.3 for an early metal's d and 0.7 for a metal's p."}, "notes": ["Our DFT code projects the states on free atoms' orbitals, made orthogonal by Löwdin's method, and our own script averages over energy, so counts and shares are approximate.", "A shell's centre is the mean energy of the middle 80% of its filled states, over all its element's atoms, and its marks are the means around their 10% and 90% points. Its count includes its share of the bonds, so a formally empty shell has one too.", "Energies are from the Fermi level, and states are counted down to −12 eV, or −17 for S 3p. A shell may have gaps between its marks, so its centre is a mean and needn't be a level. Weight in a distant band can pull a mark far out, and the centre too.", "Densities of states are of both spins, and are converged to about 5%, except beside narrow peaks and in dips. Those at the Fermi level are averaged over about 0.1 eV, so beside a steep edge they take in its tail.", "The rest of the states lies in shells that aren't named, such as most elements' outer s, or in no orbital, as between the atoms. Most metals' empty p shells aren't projected on, so their neighbours' counts and shares take in part of that weight.", "The remaining notes are on the crystal's structure and ground state.", "r²SCAN can give a metal moments that are too large, or that the real one lacks, and can choose the wrong order."], "caution": "The crystal's structure or ground state is in some doubt; see the notes after the results.", "structure": {"cell": {"a": 5.347, "c": 10.594}, "sites": [["Cu", "4c", 0, 0.5, 0], ["Cu", "4e", 0, 0, 0.2545], ["Mn", "2a", 0, 0, 0], ["S", "8i", 0.2481, 0.2481, 0.126]], "relaxed_in": "r²SCAN", "starting_structure": "a calculated one, made by putting other elements into a structure from the Materials Project or the Crystallography Open Database and relaxing it with the learned potential PET-OMat"}, "values": {"filled_shells": {"Cu 3d": {"electrons_per_atom": 9.6, "centre_eV": -2.47, "lower_mark_eV": -4.4, "upper_mark_eV": -1.1}, "Mn 3d": {"electrons_per_atom": 5.5, "centre_eV": -2.95, "lower_mark_eV": -5.4, "upper_mark_eV": -0.8}, "S 3p": {"electrons_per_atom": 4.9, "centre_eV": -4.15, "lower_mark_eV": -6.1, "upper_mark_eV": -0.8}}, "states_at_the_fermi_level_per_eV_per_atom": 0.37, "mean_states_per_eV_per_atom_in_ranges_from_the_fermi_level": {"−1.5 to 0 eV": 0.87, "−0.3 to 0 eV": 0.42, "0 to 0.3 eV": 0.37, "0 to 1.5 eV": 0.15}, "shares_at_the_fermi_level_percent": {"S 3p": 46, "Cu 3d": 34, "Mn 3d": 15, "the rest": 5}, "states_at_the_fermi_level_per_eV_per_atom_of_its_element": {"Cu 3d": 0.28, "Mn 3d": 0.5, "S 3p": 0.39}}, "ground_state": {"method": "r²SCAN", "program": "our DFT code", "energy_above_hull_meV_per_atom": 16, "magnetic_order": "ferromagnetic"}, "notes_on_the_results": {"notes": ["Within 1.5 eV of the Fermi level the density of states, per eV and atom and averaged over about 0.1 eV, is highest (1.20) at the lower end of that range. Unaveraged, it is under 0.002, as in a gap or a very light band, from about +1.03 to +1.58 eV.", "The remaining notes are on the crystal's structure and ground state.", "The Mn ions lie on a symmetry axis and, by a rough count from the net moment, may have their d level partly filled. Uniform strains that split it led to no clearly lower state, but no run started from a Jahn–Teller distortion that alternates from ion to ion. So r²SCAN could have missed a gap that needs such a distortion, or an order of the orbitals or charges."]}, "run_times": {"this_property": ["Our DFT code, r²SCAN single point with density of states (9 atoms, 8×8×8 k-mesh, 14×14×14 k-mesh for the density of states, spin-polarised): 52 s on 16 vCPUs (AMD EPYC)."]}}